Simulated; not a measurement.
{"formula": "Pd15CuIn4", "space_group": "P4/mmm", "property": "Bader charges", "method": {"name": "r²SCAN, with Bader's analysis of the density", "program": "our DFT code", "known_error": "In our tests on over 100 crystals, our DFT code's and VASP's mean charges of an element differed by 0.01 e in the median, and by about 0.3 e at most, in perchlorates, where our DFT code's match a calculation with all the electrons."}, "notes": ["Sites are numbered by element in the order of the structure's list, and are given only where an element's atoms differ by 0.05 e or more.", "A Bader charge is not an oxidation state: in a salt it's usually smaller, and in an alloy it also counts how the atoms share the space.", "Our own script averages the atoms' charges, and gives any maximum of the density on a bond between two like atoms of a non-metal or metalloid to those atoms.", "Electrons between the atoms, as in an electride, count as an atom's unless the density has a maximum there."], "values": {"mean_charges_e": {"Pd": -0.25, "Cu": 0.31, "In": 0.85}, "charges_of_unlike_sites_e": {"Pd1": -0.11, "Pd2": -0.29, "Pd3": -0.27, "Pd4": -0.29, "Pd5": -0.2, "Pd6": -0.28}, "mean_basin_volumes_Å3": {"Pd": 16.2, "Cu": 11.4, "In": 14.5}}, "structure": {"cell": {"a": 3.99, "c": 19.622}, "sites": [["Pd", "1a", 0, 0, 0], ["Pd", "2e", 0, 0.5, 0.5], ["Pd", "2g", 0, 0, 0.1928], ["Pd", "2g", 0, 0, 0.3972], ["Pd", "4i", 0, 0.5, 0.0925], ["Pd", "4i", 0, 0.5, 0.2952], ["Cu", "1c", 0.5, 0.5, 0], ["In", "2h", 0.5, 0.5, 0.1943], ["In", "2h", 0.5, 0.5, 0.3981]], "relaxed_in": "r²SCAN", "starting_structure": "a calculated one from the Alexandria database"}, "ground_state": {"method": "r²SCAN", "program": "our DFT code", "energy_above_hull_meV_per_atom": 33, "magnetic_order": "none"}, "run_times": {"this_property": ["Our DFT code, r²SCAN single point with Bader charges (20 atoms, 676 k-points): 56 s on 16 vCPUs (Intel Xeon)."]}}